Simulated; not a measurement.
{"formula": "RaEuHfZrO6", "space_group": "F-43m", "property": "relaxed structure and formation energy", "method": {"name": "r²SCAN", "program": "dft", "known_error": "On oxides and halides in our tests, it missed measured formation enthalpies by 0.07 eV per atom and volumes by 1% on average."}, "notes": ["DFT took every step of the relaxation. No distortion of lower symmetry was looked for, except any that an order of spins or orbitals brings, so the crystal may be unstable against one.", "The values with spin–orbit coupling rest on a further run, with no atom moved and the spins started along c. All the others leave it out.", "The hull is built from a list of measured and predicted phases of these elements, in the same method. Most of those were relaxed by a learned potential and then loosely by DFT, which in a few left the potential's cell as it was.", "In our tests the cohesive energies of 22 transition metals missed by 0.4 eV per atom on average, and a compound carries its elements' errors in proportion.", "Our list of phases has no other structure of this formula, so none was compared.", "Nearly all the compounds of Ra from which the hull is built are copies of like elements' compounds, so a missing competing phase is likelier than usual.", "r²SCAN can make the volume of a compound of divalent Eu 5% too small.", "Radium has no stable isotope, so this crystal is radioactive.", "With spin–orbit coupling a gap in r²SCAN is usually too narrow, so it needn't be nearer the real one than the gap without.", "r²SCAN can choose the wrong magnetic order, or give one to a crystal that really has none."], "structure": {"cell": {"a": 8.364}, "sites": [["Ra", "4a", 0, 0, 0], ["Eu", "4b", 0.5, 0.5, 0.5], ["Hf", "4c", 0.25, 0.25, 0.25], ["Zr", "4d", 0.75, 0.75, 0.75], ["O", "24g", 0.0009, 0.25, 0.25]], "relaxed_in": "r²SCAN", "before_relaxation": {"source": "a guess, made by putting other elements into another crystal's structure, with its cell estimated from like compounds, by learned potentials and a fit to DFT's volumes", "space_group": "F-43m", "cell": {"a": 8.369}, "sites": [["Ra", "4a", 0, 0, 0], ["Eu", "4b", 0.5, 0.5, 0.5], ["Hf", "4c", 0.25, 0.25, 0.25], ["Zr", "4d", 0.75, 0.75, 0.75], ["O", "24g", 0.0014, 0.25, 0.25]]}}, "values": {"formation_energy_eV_per_atom": -3.523, "energy_above_hull_meV_per_atom": 45, "cohesive_energy_eV_per_atom": 6.8, "band_gap_eV": 0.77, "gap_is_direct": true, "least_direct_gap_eV": 0.77, "density_g_per_cm3": 8.44, "volume_Å3_per_atom": 14.63, "magnetic_order": "ferromagnetic", "kind_of_order_is_decided_in_this_method": true, "net_moment_μB_per_formula_unit": 7.0, "formation_energy_with_spin_orbit_eV_per_atom": -3.519, "band_gap_with_spin_orbit_eV": 0.43, "dimensions_of_bonding": 3, "is_polar": false, "nearest_neighbours_Å": {"Hf–O": 2.08, "Zr–O": 2.1, "Eu–O": 2.96, "Ra–O": 2.96}, "neighbours": {"Ra": "12 O at 2.96 Å [RaO₁₂ cuboctahedron]", "Eu": "12 O at 2.96 Å [EuO₁₂ cuboctahedron]", "Hf": "6 O at 2.08 Å [HfO₆ octahedron]", "Zr": "6 O at 2.10 Å [ZrO₆ octahedron]", "O": "1 Hf at 2.08 Å, 1 Zr at 2.10 Å (Hf–O–Zr 180°), 2 Ra at 2.96 Å and 2 Eu at 2.96 Å"}, "shortest_distances_of_other_pairs_Å": {"Ra–Hf": 3.62, "Ra–Zr": 3.62, "Eu–Hf": 3.62, "Eu–Zr": 3.62}, "lowest_mixture_of_other_formulas": [{"formula": "EuHfO3", "space_group": "Pnma", "share_of_atoms": 0.5, "formation_energy_eV_per_atom": -3.617, "structure_is_by_analogy": true}, {"formula": "RaZrO3", "space_group": "Pm-3m", "share_of_atoms": 0.5, "formation_energy_eV_per_atom": -3.519, "structure_is_by_analogy": true}], "energy_above_that_mixture_meV_per_atom": 45}, "notes_on_the_results": {"notes": ["Through its 12 O, Ra shares faces with 6 Eu, 4 Hf and 4 Zr, and corners with 12 Ra. Through its 12 O, Eu shares faces with 6 Ra, 4 Hf and 4 Zr, and corners with 12 Eu. Through its 6 O, Hf shares faces with 4 Ra and 4 Eu, and corners with 6 Zr. Through its 6 O, Zr shares faces with 4 Ra and 4 Eu, and corners with 6 Hf.", "The formation energy is relative to bcc Ra, distorted bcc Eu (antiferromagnetic in r²SCAN), hcp Hf, ω-Zr (lower in r²SCAN than its usual form) and O₂ molecules.", "The relaxed crystal is itself among the listed phases, one built by analogy with a form of BaEuHfZrO₆.", "The band gap is direct, at Γ. Both edges of the gap belong to the majority spin. r²SCAN puts europium's filled 4f states too high, so the real gap may be much wider than r²SCAN's."]}, "run_times": {"relaxation_and_ground_state": ["r²SCAN single point, 8 runs (spin-polarised): from 26 s (10 atoms, 128 k-points, light settings) to 2.4 min (20 atoms, 54 k-points, light settings) on 4 vCPUs (Intel Xeon), summing to 9.0 min.", "r²SCAN single point (20 atoms, 256 k-points, spin-polarised): 94 s on 16 vCPUs (Intel Xeon).", "r²SCAN relaxation (10 atoms, 5×5×5 k-mesh, spin-polarised, 4 steps): 78 s on 4 vCPUs (Intel Xeon).", "r²SCAN single point with band energies (10 atoms, 8×8×8 k-mesh, bands at 47 k-points, spin-polarised): 62 s on 16 vCPUs (Intel Xeon).", "r²SCAN single point with band energies, 2 runs (10 atoms, spin-polarised): 42 s (5×5×5 k-mesh, bands at 10 k-points) and 84 s (8×8×8 k-mesh, bands at 2 k-points) on 4 vCPUs (Intel Xeon).", "r²SCAN+SOC single point with band energies (10 atoms, 5×5×5 k-mesh, bands at 10 k-points): 4.5 min on 4 vCPUs (Intel Xeon).", "r²SCAN+SOC single point with band energies (10 atoms, 5×5×5 k-mesh, with a search for the band edges over many further k-points): 2.9 min on 16 vCPUs (Intel Xeon).", "Together these used 2.6 vCPU-hours."]}}